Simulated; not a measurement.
{"formula": "SrCu2(BO3)2", "space_group": "I-42m", "property": "electronic permittivity and Born charges", "method": {"name": "HSE06 perturbation theory, with the ions held, on the structure from r²SCAN, in its magnetic order and averaged over that order's domains", "program": "dft", "known_error": "In our tests of HSE06 on 15 magnetic insulators, beside four in which it gave no value or didn't finish, the electronic permittivity was typically 6% from the measured one, and no crystal's mean error was much over 10%, except in two compounds of Eu, whose values were 20 and 51% too high."}, "notes": ["The indices and the reflectance, at normal incidence, hold well below the gap and above the vibrations, and the polarisability is by Clausius and Mossotti's relation. A single permittivity is a mean over directions, and the single index and the reflectance follow from the mean electronic permittivity. The principal indices are listed lowest first, and the birefringence is their spread.", "Tensors have x along a and y in the plane of a and b, and a Born tensor is that of the atom at its site's listed position, with a row for each direction of the field. An element's sites are numbered in the structure's order.", "The structure's stability wasn't tested in HSE06.", "The remaining notes are on the crystal's structure and ground state.", "A non-collinear magnetic order, of which none was calculated, may be lower.", "r²SCAN can choose the wrong magnetic order, or give one to a crystal that really has none."], "caution": "Some of these results are doubtful; see the notes after them.", "values": {"electronic_permittivity": 3.02, "refractive_index": 1.74, "principal_refractive_indices": [1.576, 1.814, 1.814], "birefringence": 0.238, "reflectance_below_the_gap": 0.073, "electronic_polarisability_Å3_per_formula_unit": 13.0, "electronic_permittivity_tensor": [[3.29, 0, 0], [0, 3.29, 0], [0, 0, 2.48]], "born_charges_e": [{"site": "Sr", "mean": 2.64, "tensor": [[2.61, 0, 0], [0, 2.69, 0], [0, 0, 2.63]]}, {"site": "Cu", "mean": 1.75, "tensor": [[2.14, 0.34, 0.1], [0.34, 2.14, 0.1], [0.1, 0.1, 0.96]]}, {"site": "B", "mean": 1.99, "tensor": [[2.63, 0.73, -0.29], [0.73, 2.63, -0.29], [-0.27, -0.27, 0.72]]}, {"site": "O1", "mean": -1.73, "tensor": [[-2.15, -0.69, 0.13], [-0.69, -2.15, 0.13], [0.12, 0.12, -0.89]]}, {"site": "O2", "mean": -1.67, "tensor": [[-2.14, 0.06, -0.13], [0.18, -1.81, -0.06], [-0.11, -0.06, -1.05]]}]}, "structure": {"cell": {"a": 8.999, "c": 6.682}, "sites": [["Sr", "4c", 0, 0.5, 0], ["Cu", "8i", 0.1148, 0.1148, 0.2233], ["B", "8i", 0.2042, 0.2042, 0.7581], ["O", "8i", 0.0982, 0.0982, 0.787], ["O", "16j", 0.1462, 0.328, 0.2447]], "relaxed_in": "r²SCAN", "starting_structure": "a measured one from the Crystallography Open Database"}, "ground_state": {"method": "r²SCAN", "program": "dft", "energy_above_hull_meV_per_atom": 35, "magnetic_order": "antiferromagnetic"}, "notes_on_the_results": {"notes": ["Where the gap without exact exchange is narrow or closed, as it is here, HSE06's electronic permittivity can be far off.", "The remaining notes are on the crystal's structure and ground state.", "Without a U, the gap in r²SCAN of a compound with moments on an open d shell can be several times too narrow."]}, "run_times": {"this_property": ["HSE06 single point (22 atoms, 3×3×3 k-mesh, spin-polarised): 68 s on 16 vCPUs (AMD EPYC).", "HSE06 DFPT permittivity and Born charges with their ground state (22 atoms, 3×3×3 k-mesh, spin-polarised): 16 min on 32 vCPUs (AMD EPYC).", "Together these used 8.9 vCPU-hours."]}}